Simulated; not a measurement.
{"formula": "LiNb13O33", "space_group": "C2/m", "property": "surface energy and band edges", "of": {"face": "(1 0 0)", "termination": "half a plane of O, with Nb at 0.60 Å, O at 1.16 Å, half a plane of O at 1.56 Å, NbO at 2.14 Å, O at 2.78 Å, half a plane of O at 3.13 Å and NbO2 at 3.71 Å beneath it as cut"}, "method": {"name": "r²SCAN on a slab, with HSE06 for the band edges that are marked so", "program": "dft", "known_error": "In our tests on ten faces, ionisation energies were on average 0.4 eV off in HSE06 and 0.8 in r²SCAN, and up to 1.1 and 1.7 too low (MgO), and seven faces' affinities 0.3 and 0.4 eV off on average, and up to 0.9 and 1.2; the surface energy is untested."}, "notes": ["The band edges are the crystal's own, and leave out the face's states in the gap.", "The cut isn't flat, but goes round some atoms.", "The cut breaks 20.4 Nb–O (2.25 to 2.39 Å) bonds per nm², for the two new faces together.", "The slab is bare and stoichiometric. A learned potential (PET-OMat) chose its cut and starting positions, from which r²SCAN relaxed it, with its middle held. A reconstruction may have been missed.", "The remaining notes are on the crystal's structure and ground state.", "The gap in r²SCAN is typically 20 to 30% too narrow, by our tests."], "caution": "Some of these results are doubtful; see the notes after them.", "values": {"surface_energy_J_per_m2": 1.01, "ionisation_energy_eV": 6.26, "electron_affinity_eV": 4.01, "ionisation_energy_hse06_eV": 6.89, "electron_affinity_hse06_eV": 3.71, "gap_at_face_eV": 1.7, "filled_surface_states_above_valence_top_eV": 0.54, "tensile_surface_stress_averaged_over_directions_N_per_m": 3.3, "outer_atoms_move_out_from_slab_middle_A": {"O": 0.16}}, "structure": {"cell": {"a": 22.475, "b": 3.811, "c": 15.458, "beta": 91.85}, "sites": [["Li", "2a", 0, 0, 0], ["Nb", "2d", 0, 0.5, 0.5], ["Nb", "4i", 0.2081, 0, 0.1255], ["Nb", "4i", 0.2754, 0, 0.363], ["Nb", "4i", 0.3448, 0, 0.5957], ["Nb", "4i", 0.3644, 0, 0.0314], ["Nb", "4i", 0.4137, 0, 0.8248], ["Nb", "4i", 0.4295, 0, 0.2714], ["O", "2c", 0, 0, 0.5], ["O", "4i", 0.0709, 0, 0.7467], ["O", "4i", 0.1093, 0, 0.1622], ["O", "4i", 0.152, 0, 0.9969], ["O", "4i", 0.1795, 0, 0.3998], ["O", "4i", 0.2326, 0, 0.2355], ["O", "4i", 0.2493, 0, 0.6375], ["O", "4i", 0.2779, 0, 0.0692], ["O", "4i", 0.3048, 0, 0.4738], ["O", "4i", 0.3188, 0, 0.8892], ["O", "4i", 0.3465, 0, 0.3055], ["O", "4i", 0.3717, 0, 0.7136], ["O", "4i", 0.4006, 0, 0.1341], ["O", "4i", 0.4179, 0, 0.5486], ["O", "4i", 0.4335, 0, 0.9564], ["O", "4i", 0.4652, 0, 0.3801], ["O", "4i", 0.4885, 0, 0.7907]], "relaxed_in": "r²SCAN", "starting_structure": "a calculated one from the Materials Project", "slab": {"atoms": 94, "thickness_A": 22.5, "surface_cell": {"a": 3.81, "b": 15.46, "gamma": 90.0}}}, "ground_state": {"method": "r²SCAN", "program": "dft", "energy_above_hull_meV_per_atom": 22, "magnetic_order": "none"}, "notes_on_the_results": {"notes": ["Relaxed in a learned potential, the crystal itself gains a little by distorting, which may have lowered this surface energy by up to 0.07 J/m².", "The surface stress isn't converged with thickness: a thinner slab gives 3.9 N/m."]}, "run_times": {"this_property": ["The learned potential PET-OMat, first guess at the structure, which DFT may not use (47 atoms): 11 s on 4 vCPUs (Intel Xeon).", "The learned potential PET-OMat, screening and relaxations of candidate slabs, 5 runs: from 3.6 min (at most 128 atoms, 1 face) to 24 min (at most 200 atoms, 6 faces) on 16 vCPUs (AMD EPYC), summing to 56 min.", "r²SCAN single point, 19 runs: from 8 s (47 atoms, 24 k-points) to 18 min (141 atoms, 45 k-points, cell with vacuum) on 16 vCPUs, summing to 64 min.", "r²SCAN single point (47 atoms, 4 k-points, cell with vacuum): 46 s on 4 vCPUs (Intel Xeon).", "r²SCAN relaxation in a fixed cell, 4 runs (cell with vacuum): from 34 s (94 atoms, 6 k-points, 8 steps) to 2.1 min (94 atoms, 10 k-points, 10 steps) on 16 vCPUs, summing to 5.3 min.", "r²SCAN single point with band energies, 3 runs: from 20 s (47 atoms, 20 k-points, bands at 1 k-point) to 2.0 min (188 atoms, 6 k-points, bands at 17 k-points, cell with vacuum) on 16 vCPUs, summing to 3.3 min.", "HSE06 single point with band energies (47 atoms, 20 k-points, bands at 3 k-points): 89 s on 32 vCPUs (Intel Xeon).", "HSE06 single point, 2 runs (4 k-points, cell with vacuum): 50 s (47 atoms) and 3.8 min (94 atoms) on 16 vCPUs (Intel Xeon).", "Together these used 36 vCPU-hours.", "These runs were for 5 cuts of its faces together."]}}